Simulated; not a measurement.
{"formula": "Sr2YBiO6", "space_group": "P2_1/c", "property": "lattice thermal conductivity", "of": {"temperature_K": 600}, "method": {"name": "the phonons' Boltzmann equation with three-phonon, four-phonon and isotope scattering, and wave-like tunnelling between branches, on forces from r²SCAN", "program": "The DFT code, phono3py 4.13 and FourPhonon 1.3, with our own scripts for the force constants", "known_error": "In our test of r²SCAN near 300 K on 7 crystals with such strongly damped phonons, it was typically a factor of 1.4 from the measured value, and mostly too low."}, "notes": ["The crystal is taken as perfectly ordered, and any mixing of its elements on one kind of site, as in a solid solution, would usually lower the conductivity, and greatly if their masses differ widely.", "The conductivity is a mean over directions, for the perfect lattice as it is at 0 K, whether or not that survives to this temperature.", "The force constants were fitted to the forces in 70 randomly displaced supercells, with Born charges found by perturbation theory with r²SCAN.", "The strongest bonds set the cubic forces' share, which says little of a loosely held atom.", "The carriers' medians are weighted by the heat that each mode carries, and that of the free path needn't be the product of the other two. These medians follow whichever modes still carry the heat, so more scattering can raise them.", "Branches are counted from the lowest at each wavevector.", "The phonons' mesh has 315 wavevectors, and a listed mode's share of the heat is that of all its equivalent wavevectors together. The modes nearest Γ also stand for the longer waves that the mesh misses, so their shares, and those of the lowest frequencies, depend on the mesh. The four-phonon rates are sampled at random, so the lifetime and share of a mode that is scattered mostly that way can be far off.", "Tunnelling between branches is in the conductivity, and is left out of the shares of the heat and of the medians.", "Wavevectors q are in the reciprocal axes of the conventional cell.", "The vibrations are calculated without spin–orbit coupling, which can shift them with such heavy atoms.", "The remaining notes are on the crystal's structure and ground state.", "The gap in r²SCAN is typically 20 to 30% too narrow, by our tests."], "caution": "Some of these results are doubtful; see the notes after them.", "structure": {"cell": {"a": 5.891, "b": 6.006, "c": 10.24, "beta": 124.98}, "sites": [["Sr", "4e", 0.2609, 0.0429, 0.75], ["Y", "2a", 0, 0, 0], ["Bi", "2d", 0.5, 0, 0.5], ["O", "4e", 0.1676, 0.0312, 0.2585], ["O", "4e", 0.2616, 0.7001, 0.047], ["O", "4e", 0.353, 0.2151, 0.0497]], "relaxed_in": "r²SCAN", "starting_structure": "a calculated one from the Alexandria database"}, "values": {"conductivity_W_per_m_K": 1.9, "conductivity_by_axis_W_per_m_K": {"a": 1.9, "b": 1.8, "c": 1.9}, "principal_conductivities_W_per_m_K": [1.8, 1.9, 2.0], "isotopically_pure_conductivity_W_per_m_K": 1.9, "conductivity_in_100_nm_grains_W_per_m_K": 1.6, "conductivity_by_axis_within_one_100_nm_grain_W_per_m_K": {"a": 1.6, "b": 1.6, "c": 1.6}, "frequency_below_which_heat_is_carried_in_100_nm_grains_cm-1": {"50%": 62, "90%": 195}, "percent_of_heat_by_the_lowest_three_branches_in_100_nm_grains": 72, "lattice_thermal_diffusivity_mm2_per_s": 0.72, "isochoric_heat_capacity_MJ_per_m3_K": 2.65, "heat_carriers": {"median_free_path_nm": 20, "median_speed_km_per_s": 2.9, "median_lifetime_ps": 5.3, "percent_of_heat_capacity_that_carries_half_the_heat": 0.37}, "frequency_below_which_heat_is_carried_cm-1": {"50%": 52, "90%": 143}, "percent_of_heat_by_frequency_cm-1": {"0 to 50": 48, "50 to 100": 35, "100 to 150": 8, "150 to 200": 2, "200 to 250": 2, "250 to 300": 1, "over 300": 4}, "percent_of_heat_by_branch": {"1": 26, "2": 23, "3": 28, "4": 3, "5": 1, "6": 0, "7 to 60": 18}, "modes_that_carry_the_most_heat": [{"branch": 3, "at": "q = (1/9, 0, 0)", "equivalent_wavevectors": 2, "frequency_cm-1": 43, "speed_km_per_s": 5.4, "lifetime_ps": 14, "percent_of_heat": 4.5}, {"branch": 3, "at": "q = (0, 0, 1/5)", "equivalent_wavevectors": 2, "frequency_cm-1": 47, "speed_km_per_s": 5.7, "lifetime_ps": 9.3, "percent_of_heat": 3.4}, {"branch": 3, "at": "q = (0, 1/7, 1/5)", "equivalent_wavevectors": 4, "frequency_cm-1": 65, "speed_km_per_s": 5.5, "lifetime_ps": 5.5, "percent_of_heat": 3.4}, {"branch": 3, "at": "q = (1/9, 0, −1/5)", "equivalent_wavevectors": 2, "frequency_cm-1": 41, "speed_km_per_s": 5.6, "lifetime_ps": 9.6, "percent_of_heat": 3.2}, {"branch": 3, "at": "q = (1/9, 1/7, −1/5)", "equivalent_wavevectors": 4, "frequency_cm-1": 62, "speed_km_per_s": 5.3, "lifetime_ps": 5.4, "percent_of_heat": 3.1}, {"branch": 3, "at": "q = (0, 1/7, 0)", "equivalent_wavevectors": 2, "frequency_cm-1": 45, "speed_km_per_s": 5.4, "lifetime_ps": 7.7, "percent_of_heat": 3.0}, {"branch": 3, "at": "q = (1/9, 1/7, 0)", "equivalent_wavevectors": 4, "frequency_cm-1": 64, "speed_km_per_s": 5.3, "lifetime_ps": 4.6, "percent_of_heat": 2.7}, {"branch": 1, "at": "q = (0, 1/7, 0)", "equivalent_wavevectors": 2, "frequency_cm-1": 26, "speed_km_per_s": 3.2, "lifetime_ps": 17, "percent_of_heat": 2.3}], "heat_capacity_weighted_anharmonic_linewidth_percent_of_frequency": 6.7, "cubic_forces_at_classical_thermal_displacements_percent_of_harmonic": 22, "four_phonon_percent_of_heat_carrying_phonons_scattering": 19, "tunnelling_percent_of_conductivity": 28}, "ground_state": {"method": "r²SCAN", "program": "dft", "energy_above_hull_meV_per_atom": 0, "magnetic_order": "none"}, "notes_on_the_results": {"notes": ["The direction of the lowest principal value lies along b.", "The conductivity would be 19% higher without four-phonon scattering, and unchanged in the relaxation-time approximation.", "Our own correction for the longest sound waves, which phono3py's mesh samples poorly, gives 14% of the conductivity.", "The grains' walls are taken to scatter every phonon. The conductivity in grains includes 0.53 W/(m K) of tunnelling, which was calculated again with the walls' scattering added to the modes' widths. The values by axis within one grain include tunnelling.", "Tunnelling isn't calculated again for the mean values without four-phonon scattering and with one isotope of each element, but is held at 0.53 W/(m K).", "By the fitted force constants, the lowest optical mode at Γ is 81 cm⁻¹, with 40% of its kinetic energy on Bi, 35% on Sr and 18% on O; and the lowest mode of the waves that double the cell, at q = (0, 0, 1/2), is 57 cm⁻¹, moving the atoms mostly along a, with 36% of its kinetic energy on Bi, 31% on Sr, 17% on O and 16% on Y. A mode can be low because its atoms are heavy, so these shares needn't show which atom is held most loosely.", "At 600 K its phonons are strongly damped. Heat then also shifts their frequencies, which is left out, and can change the value by a third or more.", "A separate calculation of its harmonic spectrum, by frozen waves, found no imaginary mode at its own wavevectors.", "The remaining notes are on the crystal's structure and ground state.", "Learned potentials relaxed some other structures of this formula and put them higher, and DFT didn't calculate them, so one may still be lower."]}, "run_times": {"this_property": ["Drawing of randomly displaced supercells: 3 s on 4 vCPUs (AMD EPYC).", "r²SCAN single point, 58 runs: from 8 s (80 atoms, 3 k-points) to 25 s (100 atoms, 6 k-points) on 16 vCPUs, summing to 14 min.", "r²SCAN single point, 16 runs: from 16 s to 24 s (both of those: 60 atoms, 4 k-points) on 4 vCPUs (AMD EPYC), summing to 5.5 min.", "r²SCAN DFPT permittivity and Born charges with their ground state (20 atoms, 60 k-points, further k-points of its own for the field's response): 20 s on 16 vCPUs (AMD EPYC).", "phono3py and FourPhonon, phonon Boltzmann transport with three-phonon scattering and randomly sampled four-phonon processes, after a fit of force constants to given forces (20 atoms, 315 three-phonon q-points): 6.5 min on 16 vCPUs (AMD EPYC).", "Together these used 5.8 vCPU-hours."]}}